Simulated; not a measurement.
{"formula": "Ca2ScTaO6", "space_group": "P2_1/c", "property": "relaxed structure and formation energy", "method": {"name": "r²SCAN", "program": "dft", "known_error": "On oxides and halides in our tests, it missed measured formation enthalpies by 0.07 eV per atom and volumes by 1% on average. Its competing phases and elements may have used any of our builds. Put on one zero, their energies agreed within 0.13 meV per atom in nine of ten, but about one magnetic run in fifty ended in another state."}, "notes": ["A learned potential took the relaxation's first steps, and DFT finished it. No distortion of lower symmetry was looked for, except any that an order of spins or orbitals brings, so the crystal may be unstable against one.", "The values with spin–orbit coupling rest on a further run, with no atom moved. All the others leave it out.", "The hull is built from a list of measured and predicted phases of these elements, in the same method. Most of those were relaxed by a learned potential and then loosely by DFT, which in a few left the potential's cell as it was.", "In our tests the cohesive energies of 22 transition metals missed by 0.4 eV per atom on average, and a compound carries its elements' errors in proportion.", "A label such as O1 counts that element's sites, in the structure's order.", "The formation energy is relative to fcc Ca, hcp Sc (ferromagnetic in r²SCAN, unlike the real metal; the moments lower that metal by about 40 meV per Sc atom), bcc Ta and O₂ molecules.", "Our list of phases has no other structure of this formula, so none was compared.", "The relaxed crystal is itself among the listed phases, one from the Materials Project.", "In a wide-gap oxide of Ti, V, Nb, Ta, Mo or W, the gap in r²SCAN is typically 0 to 15% below the measured edge of absorption, by our tests."], "structure": {"cell": {"a": 5.487, "b": 5.655, "c": 9.586, "beta": 124.97}, "sites": [["Ca", "4e", 0.2612, 0.0507, 0.7486], ["Sc", "2a", 0, 0, 0], ["Ta", "2d", 0.5, 0, 0.5], ["O", "4e", 0.1598, 0.0337, 0.2573], ["O", "4e", 0.2576, 0.6964, 0.0492], ["O", "4e", 0.3601, 0.2108, 0.0536]], "relaxed_in": "r²SCAN", "before_relaxation": {"source": "a calculated one from the Materials Project", "space_group": "P2_1/c", "cell": {"a": 5.533, "b": 5.713, "c": 9.669, "beta": 124.87}, "sites": [["Ca", "4e", 0.2628, 0.0517, 0.7496], ["Sc", "2a", 0, 0, 0], ["Ta", "2d", 0.5, 0, 0.5], ["O", "4e", 0.1592, 0.0329, 0.2572], ["O", "4e", 0.2587, 0.6968, 0.0503], ["O", "4e", 0.3597, 0.2104, 0.0535]]}}, "values": {"formation_energy_eV_per_atom": -3.502, "energy_above_hull_meV_per_atom": 0, "cohesive_energy_eV_per_atom": 6.82, "band_gap_eV": 4.34, "gap_is_direct": true, "least_direct_gap_eV": 4.34, "density_g_per_cm3": 5.48, "volume_Å3_per_atom": 12.19, "magnetic_order": "none", "formation_energy_with_spin_orbit_eV_per_atom": -3.501, "band_gap_with_spin_orbit_eV": 4.28, "least_direct_gap_with_spin_orbit_eV": 4.28, "dimensions_of_bonding": 3, "is_polar": false, "nearest_neighbours_Å": {"Ta–O": 1.99, "Sc–O": 2.1, "Ca–O": 2.33}, "neighbours": {"Ca": "8 O at 2.33 to 2.80 Å [1 more O at 3.24 Å]", "Sc": "6 O at 2.10 Å [ScO₆ octahedron]", "Ta": "6 O at 1.99 Å [TaO₆ octahedron]", "O1": "1 Ta at 1.99 Å, 1 Sc at 2.10 Å and 2 Ca at 2.33 and 2.43 Å", "O2": "1 Ta at 1.99 Å, 1 Sc at 2.10 Å (Ta–O–Sc 149°) and 3 Ca (1 at 2.36, 1 at 2.63 and 1 at 2.76 Å)", "O3": "1 Ta at 1.99 Å, 1 Sc at 2.10 Å (Ta–O–Sc 148°) and 3 Ca (1 at 2.36, 1 at 2.60 and 1 at 2.80 Å)"}, "shortest_distances_of_other_pairs_Å": {"Ca–Sc": 3.21, "Ca–Ta": 3.22, "Ca–Ca": 3.84, "Sc–Ta": 3.93}, "lowest_mixture_of_other_formulas": [{"formula": "Ca4Ta2O9", "space_group": "P2_1/c", "share_of_atoms": 0.75, "formation_energy_eV_per_atom": -3.342, "structure_is_from": "the Materials Project"}, {"formula": "Sc2O3", "space_group": "Ia-3", "share_of_atoms": 0.25, "formation_energy_eV_per_atom": -3.857, "structure_is_from": "the Materials Project"}], "energy_above_that_mixture_meV_per_atom": -31}, "notes_on_the_results": {"notes": ["Through its 8 O, Ca shares faces with 1 Sc and 1 Ta, edges with 4 Ca, 2 Sc and 2 Ta, and corners with 6 Ca, 1 Sc and 1 Ta. Through its 6 O, Sc shares faces with 2 Ca, edges with 4 Ca, and corners with 2 Ca and 6 Ta. Through its 6 O, Ta shares faces with 2 Ca, edges with 4 Ca, and corners with 2 Ca and 6 Sc.", "No moments survive from a start with parallel spins.", "The band gap is direct, at Γ."]}, "run_times": {"relaxation_and_ground_state": ["r²SCAN single point, 2 runs (20 atoms): 11 s (24 k-points) and 18 s (36 k-points, spin-polarised) on 4 vCPUs (AMD EPYC).", "r²SCAN single point (20 atoms, 150 k-points): 10 s on 16 vCPUs (AMD EPYC).", "r²SCAN relaxation (20 atoms, 36 k-points, 5 steps): 8 s on 16 vCPUs (AMD EPYC).", "r²SCAN single point with band energies (20 atoms, 36 k-points, bands at 91 k-points): 12 s on 16 vCPUs (AMD EPYC).", "r²SCAN single point with band energies (20 atoms, 36 k-points, bands at 11 k-points): 14 s on 4 vCPUs (AMD EPYC).", "r²SCAN+SOC single point with band energies (20 atoms, 24 k-points, bands at 13 k-points): 13 s on 16 vCPUs (AMD EPYC).", "Together these used 14 vCPU-minutes."]}}